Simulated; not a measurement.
{"formula": "Ca3Ni2Si4O14", "space_group": "C2/c", "property": "electric field gradients and quadrupole couplings", "method": {"name": "r²SCAN+U (U = 2.4 eV on Ni)", "program": "our DFT code", "known_error": "In our tests on 74 crystals, none a known magnet or with a U, 83 quadrupole couplings lay typically 10% from the measured ones, but small ones can be far off, and in four salts with nearly degenerate d orbitals Fe's Mössbauer splittings were mostly 1.6 to 3 times too large."}, "notes": ["The gradients are for atoms at rest. Vzz is the tensor's principal value of largest size. A coupling is the size of eQVzz/h, for the isotope's tabulated quadrupole moment Q (Stone, IAEA, INDC(NDS)-0833, 2021). A site's number counts its element's sites in the structure's order.", "The gradients are those of the magnetic state, whose order, uneven filling of the orbitals or slight distortion can give a site a gradient or an asymmetry that the structure's symmetry forbids. Where it makes a site's atoms differ, the largest is given. An NQR line leaves out the hyperfine field of that order, which would split it.", "The remaining notes are on the crystal's structure and ground state.", "In our tests on oxides, the gap in r²SCAN with a U missed measured ones by 0.5 eV on average, and was about as often too wide as too narrow.", "r²SCAN+U can choose the wrong magnetic order, or give one to a crystal that really has none."], "caution": "Some of these results are doubtful; see the notes after them.", "structure": {"cell": {"a": 16.836, "b": 7.502, "c": 9.923, "beta": 123.09}, "sites": [["Ca", "4e", 0, 0.3373, 0.25], ["Ca", "8f", 0.1982, 0.027, 0.4589], ["Ni", "4a", 0, 0, 0], ["Ni", "4e", 0, 0.7907, 0.25], ["Si", "8f", 0.1259, 0.3263, 0.6513], ["Si", "8f", 0.1735, 0.2966, 0.1527], ["O", "8f", 0.0546, 0.3992, 0.6977], ["O", "8f", 0.0644, 0.0339, 0.7173], ["O", "8f", 0.0833, 0.1924, 0.4993], ["O", "8f", 0.0992, 0.1682, 0.0094], ["O", "8f", 0.1634, 0.5045, 0.0911], ["O", "8f", 0.1803, 0.2907, 0.3196], ["O", "8f", 0.2231, 0.2598, 0.8214]], "relaxed_in": "r²SCAN+U (U = 2.4 eV on Ni)", "starting_structure": "a calculated one from the Materials Project"}, "values": {"sites": {"Ca1": {"Vzz_1e21_V_per_m2": 2.5, "asymmetry": 0.28, "isotope": "43Ca", "quadrupole_coupling_size_MHz": 2.46, "highest_NQR_line_MHz": 0.524}, "Ca2": {"Vzz_1e21_V_per_m2": 2.83, "asymmetry": 0.91, "isotope": "43Ca", "quadrupole_coupling_size_MHz": 2.79, "highest_NQR_line_MHz": 0.546}, "Ni1": {"Vzz_1e21_V_per_m2": -1.32, "asymmetry": 0.72, "isotope": "61Ni", "quadrupole_coupling_size_MHz": 5.17, "highest_NQR_line_MHz": 2.8}, "Ni2": {"Vzz_1e21_V_per_m2": 3.41, "asymmetry": 0.2, "isotope": "61Ni", "quadrupole_coupling_size_MHz": 13.3, "highest_NQR_line_MHz": 6.71}, "Si1": {"Vzz_1e21_V_per_m2": 3.64, "asymmetry": 0.99}, "Si2": {"Vzz_1e21_V_per_m2": -3.72, "asymmetry": 0.73}, "O1": {"Vzz_1e21_V_per_m2": -6.74, "asymmetry": 0.75, "Vzz_axis": "at 88° to its shortest bond (to Si)", "isotope": "17O", "quadrupole_coupling_size_MHz": 4.17, "highest_NQR_line_MHz": 1.15}, "O2": {"Vzz_1e21_V_per_m2": -12.4, "asymmetry": 0.55, "Vzz_axis": "at 89° to its shortest bond (to Ni)", "isotope": "17O", "quadrupole_coupling_size_MHz": 7.67, "highest_NQR_line_MHz": 2.18}, "O3": {"Vzz_1e21_V_per_m2": 4.49, "asymmetry": 0.81, "Vzz_axis": "at 28° to its shortest bond (to Si)", "isotope": "17O", "quadrupole_coupling_size_MHz": 2.78, "highest_NQR_line_MHz": 0.758}, "O4": {"Vzz_1e21_V_per_m2": -4.78, "asymmetry": 0.91, "Vzz_axis": "at 85° to its shortest bond (to Si)", "isotope": "17O", "quadrupole_coupling_size_MHz": 2.96, "highest_NQR_line_MHz": 0.794}, "O5": {"Vzz_1e21_V_per_m2": 6.65, "asymmetry": 0.69, "Vzz_axis": "at 30° to its shortest bond (to Si)", "isotope": "17O", "quadrupole_coupling_size_MHz": 4.12, "highest_NQR_line_MHz": 1.15}, "O6": {"Vzz_1e21_V_per_m2": 4.08, "asymmetry": 0.44, "Vzz_axis": "towards a neighbouring Si", "isotope": "17O", "quadrupole_coupling_size_MHz": 2.52, "highest_NQR_line_MHz": 0.731}, "O7": {"Vzz_1e21_V_per_m2": 6.43, "asymmetry": 0.56, "Vzz_axis": "at 22° to its shortest bond (to Si)", "isotope": "17O", "quadrupole_coupling_size_MHz": 3.98, "highest_NQR_line_MHz": 1.13}}}, "ground_state": {"method": "r²SCAN+U", "program": "our DFT code", "energy_above_hull_meV_per_atom": 34, "magnetic_order": "ferromagnetic", "kind_of_order_is_decided_in_this_method": false}, "notes_on_the_results": {"notes": ["By Löwdin's projections, O1's p orbital along the axis of Vzz holds 1.83 electrons, and the two across it 1.66 each on average; O2's p orbital along the axis of Vzz holds 1.86 electrons, and the two across it 1.56 each on average; O5's p orbital along the axis of Vzz holds 1.60 electrons, and the two across it 1.79 each on average. These counts move charge from anions to cations, so they compare only between sites with like neighbours, and to about 0.03 electron. In our tests such counts followed large changes of a gradient, but not always those of about 10%.", "The gradient at Ni1 and Ni2 is less sure than the known error says. In our repeats of gradients over 0.3 × 10²¹ V/m² that passed our other checks, our DFT code's and VASP's sizes differed by over a quarter at 17 of 48 sites of Ni and 12 of 44 of Ir, against 4% of all others.", "Where the asymmetry is near 1, Vzz's sign and axis say little.", "The remaining notes are on the crystal's structure and ground state.", "The magnetic order is undecided, since the lowest states are too close to rank with confidence.", "The electrons with a U may settle in several states, and this is the lowest that a search found in this cell."]}, "run_times": {"this_property": ["Our DFT code, r²SCAN+U single point with electric field gradients (46 atoms, 128 k-points, spin-polarised): 2.8 min on 16 vCPUs (AMD EPYC).", "Our DFT code, r²SCAN+U single point (46 atoms, 128 k-points, spin-polarised): 3.5 min on 16 vCPUs (AMD EPYC).", "Together these used 1.7 vCPU-hours."]}}